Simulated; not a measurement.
{"title": "First ligand exchange, on α-cristobalite SiO₂(101) with 4.9 single silanols per nm²: GeCl₄ binds at O–H and loses Cl as HCl", "sort": "first ligand exchange", "process": "Steps of this sort occur in a precursor's half-cycle of atomic layer deposition. These molecules and this surface are one of many combinations that were calculated for comparison, and need not be a working process.", "equation": "O–H* + GeCl₄ → O–GeCl₃* + HCl", "notation": "A star marks what is bound to the surface.", "surface": "α-cristobalite SiO₂(101) with 4.9 single silanols per nm²", "molecules": ["GeCl₄, germanium tetrachloride", "HCl, hydrogen chloride"], "series": [{"series": "on several surfaces: GeCl₄ binds at X–H and loses Cl as HCl", "what_changes": "the surface", "here": "α-cristobalite SiO₂(101) with 4.9 single silanols per nm²"}, {"series": "on α-cristobalite SiO₂(101) with 4.9 single silanols per nm²: MCl₄ binds at O–H and loses Cl as HCl", "what_changes": "the central atom M", "here": "Ge"}, {"series": "on α-cristobalite SiO₂(101) with 4.9 single silanols per nm²: GeL₄ binds at O–H and loses L as HL", "what_changes": "the ligand L", "here": "Cl"}, {"series": "on α-cristobalite SiO₂(101) with 4.9 single silanols per nm²: GeCl₄ binds at O–H and loses Cl as HCl, with or without a helper, whose own adsorption counts in energies from the gas", "what_changes": "the helping molecule", "here": "none"}], "method": {"slab": "The slab was cut from the bulk crystal, with two sheets of tetrahedra. Its lowest layers are held at the bulk's places, and their cut bonds are capped with H. Its top was annealed with the learned potential PET-MAD-S 1.6, and r²SCAN+rVV10 then chose among several forms. The cell has r²SCAN+rVV10's own lattice constants. For this record DFT relaxed all but the 40 held atoms of the slab's 112 (Si₃₂H₁₆O₆₄), in a periodic cell of 12.86 by 12.86 Å at 99° (1.63 nm²) that is 25 Å high. Any DFT that went into making the slab beforehand, as for its lattice constants, was done in our DFT code, another plane-wave PAW code.", "dft": "Plane-wave PAW DFT in VASP 6.6.1, with a cutoff of 500 eV, the Γ point alone, Gaussian smearing of 0.01 eV and a dipole correction. Each gas is one molecule in a box, at the same cutoff. The PAW datasets are VASP's Cl_h, Ge_d, H_GW, O_GW_new and Si, whose projectors are applied in real space on slabs. Structures were converged on r²SCAN+rVV10's own forces, to 0.03 eV/Å unless a doubt says otherwise, by our optimiser, in which a learned potential only chooses the next point. Each energy is then a single point from a fresh start, with its total moment held at a whole number. Where a closed shell on a slab had orbitals that polarise easily, or a narrow gap, a start with opposed moments was tried too, and a triplet if that won, if the gap was narrow or, in r²SCAN+rVV10, if one atom had filled and empty levels close together. A molecule with a small gap was tried at other total moments. Other methods began from r²SCAN+rVV10's moments, and on a slab kept an open shell's total. The lowest state is given, and that search can miss a lower one. The values in HSE06-D3(BJ), rev-vdW-DF2 and RPBE are such single points on r²SCAN+rVV10's structures, and not those methods' own minima or saddles. RPBE has no dispersion term, so can put a state that dispersion binds, as it does a large adsorbed molecule, far too high. Short launches in RPBE start each run, seed its spins, and print the charges of r²SCAN+rVV10's orbitals, which they then hold still. Their energies and forces, of which VASP can warn, aren't used.", "search": "Paths were searched with the potential PET-MAD (PET-MAD-S 1.6, learned from r²SCAN without spin), with D3(BJ) added. From 8 choices of reacting atoms it relaxed 257 poses with the bonds half made, tried to climb from 34 of them to saddles, and drove the bonds from 20 other starts, and found 49 paths, repeats included. The choices were of these sorts: at an OH bonded to one Si, with that group's own hydrogen; at an OH bonded to one Si, whose proton is passed on by an OH bonded to one Si. A second learned potential made 152 further searches for saddles and relaxed 200 poses of the adsorbed gas. 10 of the lowest paths were then tried in DFT. The record gives one that runs downhill from the gas if there is one, and otherwise the lowest, preferring those without side reactions. Each saddle has a negative curvature in DFT, and was followed down on both sides. A lower path, or another reaction altogether, may exist. Any barrier between the gas and the path's start wasn't searched for in DFT.", "clusters": "A value “on a cluster” is the slab's in HSE06-D3(BJ), plus the named method's less HSE06-D3(BJ)'s on H4Cl4GeOSi, which is cut from each structure around the reacting atoms, with H on its 3 cut bonds. A gas is its own cluster. Those runs are PySCF's, all-electron and scalar-relativistic (X2C), with density fitting and no counterpoise correction. The functionals are in x2c-TZVPPall with added diffuse functions, and the VV10 and rVV10 terms are evaluated on densities that were converged without them. CCSD(T) is on restricted Hartree–Fock orbitals in x2c-TZVPPall, with a frozen core, and without the empty natural orbitals that MP2 and HSE06 hardly fill. MP2 adds those orbitals and the step to x2c-QZVPPall with diffuse functions, without extrapolating. Whatever the cluster leaves out, such as most of a molecule's binding by dispersion, stays the hybrid's. As a test of the cut, the change from r²SCAN+rVV10 to HSE06-D3(BJ) in the barrier differs by 0.05 eV between cluster and slab, or 7% of that value. In six other cases, ωB97M-V's values on a cluster lay a mean 0.07 eV (6%) from its values on the whole slab in our DFT code, mostly binding more, and 0.19 eV (25%) for one adsorption.", "zero_point_terms": "They are harmonic, from the vibrations of 8 atoms at and around the reacting bonds, with all the others held. Each is for r²SCAN+rVV10's own states, and needn't suit a method whose value is between others. DFT's are from central differences of 0.03 Å, which soften the turning of an X–H, so that a free H₂'s or HF's reads up to about 200i cm⁻¹. "}, "known_errors": ["This sort of step missed our check against measurements. Against 4 measured apparent activation energies, of silanes with silica's OH and of water with Al–CH₃, with zero-point terms added, r²SCAN+rVV10 was off by 0.27 eV on average (31% of their mean size), and too low in 2. On the same structures the error was 0.26 eV (30%) in HSE06-D3(BJ), 0.28 eV (33%) in rev-vdW-DF2, 0.48 eV (56%) in RPBE. Of 5 differences over 0.3 eV between those cases, r²SCAN+rVV10 had the right sign in 3, and was off by 0.45 eV (55%) on average. One reference was measured in supercritical CO₂, and one is our slope through two measured rates. No barrier of a metal precursor, or on a nitride, was checked. As a rough test of energies, one molecule's ligand exchanges in r²SCAN+rVV10 released this share of a whole cycle's measured heat, which includes the film's condensation: 72% for Al₂O₃. These checks, and any counts of repeated searches, are from calculations in our DFT code, another code. On our DFT code's structures for 81 cases, VASP's barriers and energies differed from that code's by a mean 0.016 eV in r²SCAN+rVV10 (1.4% of their mean size), by 0.009 eV or less in HSE06-D3(BJ) and RPBE (under 1%), and by 0.031 eV in rev-vdW-DF2 (3%). In the 38 quickest of 64 cases that were repeated whole, r²SCAN+rVV10's values differed by a median 0.013 eV (1%). But three of those searches ended with another path or site, and had values up to fourfold, or 1.5 eV, apart.", "In 97 random steps of this kind, searched with one potential, a second search with twice the tries found a path more than 0.1 eV lower, or one with no barrier, in 16, where barriers averaged 0.9 eV. Three slower ones hadn't ended, and neither search can find a mechanism that wasn't among its routes.", "In our DFT code, a finer k-mesh moved barriers and reaction energies by under 0.01 eV on average (under 1%), and by 0.17 eV at most.", "Energies are electronic ones, extrapolated to no smearing, with no zero-point, thermal or entropy terms and no spin–orbit coupling. They hold for this slab and coverage, and the slab's size wasn't varied for this case."], "doubts": ["Some of these results are doubtful; see the notes after them."], "reacting_bonds": {"site_and_mechanism": "at an OH bonded to one Si, with that group's own hydrogen", "bonds_to_form": ["H102–Cl115", "Ge113–O98"], "bonds_to_break": ["O98–H102", "Ge113–Cl115"]}, "outcome": "One saddle was found on the path.", "values": [{"quantity": "barrier", "definition": "The energy of the saddle less that of the adsorbed complex. The path itself starts 0.78 eV above the latter, and no barrier between those two was calculated.", "eV": {"r²SCAN+rVV10": 0.8, "CCSD(T) on a cluster": 0.92, "HSE06-D3(BJ)": 0.82, "rev-vdW-DF2": 0.8, "RPBE": 1.07, "ωB97M-V on a cluster": 0.84}, "agreement": "The slab's 3 methods with dispersion span 0.02 eV, or 2% of r²SCAN+rVV10's value.", "zero_point_term_to_add_eV": {"r²SCAN+rVV10": -0.01}}, {"quantity": "saddle's energy from the gas", "definition": "The energy of the saddle less that of the reactants apart. It's negative where the saddle lies below the gas's level.", "eV": {"r²SCAN+rVV10": 0.35, "CCSD(T) on a cluster": 0.44, "HSE06-D3(BJ)": 0.31, "rev-vdW-DF2": 0.4, "RPBE": 1.34, "ωB97M-V on a cluster": 0.34}, "agreement": "The slab's 3 methods with dispersion agree on the sign, and span 0.09 eV, or 26% of r²SCAN+rVV10's value. RPBE, without dispersion, has the same sign as r²SCAN+rVV10.", "zero_point_term_to_add_eV": {"r²SCAN+rVV10": 0.0}}, {"quantity": "reverse barrier", "definition": "The energy of the saddle less that of the path's end.", "eV": {"r²SCAN+rVV10": 0.74, "CCSD(T) on a cluster": 1.05, "HSE06-D3(BJ)": 0.83, "rev-vdW-DF2": 0.71, "RPBE": 0.91, "ωB97M-V on a cluster": 0.9}, "agreement": "The slab's 3 methods with dispersion span 0.12 eV, or 16% of r²SCAN+rVV10's value.", "zero_point_term_to_add_eV": {"r²SCAN+rVV10": 0.06}}, {"quantity": "largest rise", "definition": "Each method's own largest rise from one state to a later one, between the reactants and the products, among the states that it calculated. In r²SCAN+rVV10 it's from the adsorbed complex to the saddle.", "eV": {"r²SCAN+rVV10": 0.8, "CCSD(T) on a cluster": 0.92, "HSE06-D3(BJ)": 0.82, "rev-vdW-DF2": 0.8, "RPBE": 1.34, "ωB97M-V on a cluster": 0.84}, "agreement": "The slab's 3 methods with dispersion span 0.02 eV, or 2% of r²SCAN+rVV10's value.", "zero_point_term_to_add_eV": {"r²SCAN+rVV10": -0.01}}, {"quantity": "adsorption energy", "definition": "The energy of the adsorbed complex less that of the reactants apart. It's negative where the gas binds, before it reacts. Only places near the reacting sites were searched.", "eV": {"r²SCAN+rVV10": -0.45, "CCSD(T) on a cluster": -0.48, "HSE06-D3(BJ)": -0.51, "rev-vdW-DF2": -0.39, "RPBE": 0.27, "ωB97M-V on a cluster": -0.5}, "agreement": "The slab's 3 methods with dispersion agree on the sign, and span 0.12 eV, or 27% of r²SCAN+rVV10's value. RPBE, without dispersion, has the opposite sign to r²SCAN+rVV10.", "zero_point_term_to_add_eV": {"r²SCAN+rVV10": 0.01}}, {"quantity": "reaction energy", "definition": "The energy of the products apart less that of the reactants apart. It's negative where the step releases energy. The surface after was relaxed from this path's end, and may not be in its lowest form.", "eV": {"r²SCAN+rVV10": 0.03, "CCSD(T) on a cluster": -0.2, "HSE06-D3(BJ)": -0.1, "rev-vdW-DF2": 0.09, "RPBE": 0.43, "ωB97M-V on a cluster": -0.14}, "agreement": "The slab's 3 methods with dispersion disagree on the sign, and span 0.19 eV. CCSD(T) on a cluster has the opposite sign to r²SCAN+rVV10. ωB97M-V on a cluster has the opposite sign to r²SCAN+rVV10.", "zero_point_term_to_add_eV": {"r²SCAN+rVV10": -0.12}}, {"quantity": "reaction energy before anything leaves", "definition": "The energy of the path's end less that of the reactants apart.", "eV": {"r²SCAN+rVV10": -0.39, "CCSD(T) on a cluster": -0.6, "HSE06-D3(BJ)": -0.52, "rev-vdW-DF2": -0.3, "RPBE": 0.43, "ωB97M-V on a cluster": -0.56}, "agreement": "The slab's 3 methods with dispersion agree on the sign, and span 0.22 eV, or 56% of r²SCAN+rVV10's value. RPBE, without dispersion, has the opposite sign to r²SCAN+rVV10.", "zero_point_term_to_add_eV": {"r²SCAN+rVV10": -0.06}}, {"quantity": "desorption energy of what leaves", "definition": "The energy of the products apart less that of the path's end. It includes the surface's relaxation afterwards, and no barrier to it was searched for.", "eV": {"r²SCAN+rVV10": 0.43, "CCSD(T) on a cluster": 0.4, "HSE06-D3(BJ)": 0.42, "rev-vdW-DF2": 0.39, "RPBE": 0.0, "ωB97M-V on a cluster": 0.42}, "agreement": "The slab's 3 methods with dispersion agree on the sign, and span 0.04 eV, or 9% of r²SCAN+rVV10's value.", "zero_point_term_to_add_eV": {"r²SCAN+rVV10": -0.06}}], "rate_constants": {"about": "log₁₀ of rates in s⁻¹ over one saddle at one site, by harmonic transition-state theory. Each takes its method's energies, and r²SCAN+rVV10's quantum vibrations of the atoms that the zero-point terms cover, with those under 50 cm⁻¹ raised to that. The spread is that of the methods with dispersion. It isn't the whole error, since tunnelling, other paths, anharmonic motion and the other atoms' entropy are left out. None is given where a barrier is too low for the theory, or from a molecule that the method binds by under 3kT. They haven't been checked against measurements, and aren't rates of growth or etching.", "tables": [{"of": "From the gas over the saddle. It's for a free site and an ideal gas at 1 Torr, and holds while adsorbed molecules mostly desorb again. None is given where they would mostly fill the site.", "rates": [{"celsius": 100, "log10_per_second": {"r²SCAN+rVV10": -4.7, "CCSD(T) on a cluster": -5.9, "HSE06-D3(BJ)": -4.2, "rev-vdW-DF2": -5.4, "RPBE": -18.1, "ωB97M-V on a cluster": -4.5}, "spread_in_decades": 1.7}, {"celsius": 200, "log10_per_second": {"r²SCAN+rVV10": -3.5, "CCSD(T) on a cluster": -4.5, "HSE06-D3(BJ)": -3.2, "rev-vdW-DF2": -4.1, "RPBE": -14.1, "ωB97M-V on a cluster": -3.4}, "spread_in_decades": 1.3}, {"celsius": 300, "log10_per_second": {"r²SCAN+rVV10": -2.8, "CCSD(T) on a cluster": -3.6, "HSE06-D3(BJ)": -2.5, "rev-vdW-DF2": -3.3, "RPBE": -11.5, "ωB97M-V on a cluster": -2.7}, "spread_in_decades": 1.1}, {"celsius": 400, "log10_per_second": {"r²SCAN+rVV10": -2.2, "CCSD(T) on a cluster": -2.9, "HSE06-D3(BJ)": -2.0, "rev-vdW-DF2": -2.6, "RPBE": -9.7, "ωB97M-V on a cluster": -2.2}, "spread_in_decades": 0.9}]}, {"of": "From the adsorbed complex over the saddle. The molecule can desorb instead, so this doesn't rank gases by how readily they react.", "rates": [{"celsius": 100, "log10_per_second": {"r²SCAN+rVV10": 1.1, "CCSD(T) on a cluster": -0.5, "HSE06-D3(BJ)": 0.8, "rev-vdW-DF2": 1.2, "RPBE": null, "ωB97M-V on a cluster": 0.6}, "spread_in_decades": 1.7}, {"celsius": 200, "log10_per_second": {"r²SCAN+rVV10": 3.3, "CCSD(T) on a cluster": 2.0, "HSE06-D3(BJ)": 3.1, "rev-vdW-DF2": 3.4, "RPBE": null, "ωB97M-V on a cluster": 2.9}, "spread_in_decades": 1.4}, {"celsius": 300, "log10_per_second": {"r²SCAN+rVV10": 4.8, "CCSD(T) on a cluster": 3.7, "HSE06-D3(BJ)": 4.6, "rev-vdW-DF2": 4.8, "RPBE": null, "ωB97M-V on a cluster": 4.4}, "spread_in_decades": 1.1}, {"celsius": 400, "log10_per_second": {"r²SCAN+rVV10": 5.8, "CCSD(T) on a cluster": 4.9, "HSE06-D3(BJ)": 5.6, "rev-vdW-DF2": 5.8, "RPBE": null, "ωB97M-V on a cluster": 5.5}, "spread_in_decades": 0.9}]}, {"of": "Backwards from the path's end over the saddle. The molecule can desorb instead, so this doesn't rank gases by how readily they react.", "rates": [{"celsius": 100, "log10_per_second": {"r²SCAN+rVV10": 1.1, "CCSD(T) on a cluster": -3.0, "HSE06-D3(BJ)": -0.1, "rev-vdW-DF2": 1.6, "RPBE": null, "ωB97M-V on a cluster": -1.0}, "spread_in_decades": 4.6}, {"celsius": 200, "log10_per_second": {"r²SCAN+rVV10": 3.3, "CCSD(T) on a cluster": 0.1, "HSE06-D3(BJ)": 2.4, "rev-vdW-DF2": 3.7, "RPBE": null, "ωB97M-V on a cluster": 1.7}, "spread_in_decades": 3.6}, {"celsius": 300, "log10_per_second": {"r²SCAN+rVV10": 4.8, "CCSD(T) on a cluster": 2.1, "HSE06-D3(BJ)": 4.0, "rev-vdW-DF2": 5.1, "RPBE": null, "ωB97M-V on a cluster": 3.4}, "spread_in_decades": 3.0}, {"celsius": 400, "log10_per_second": {"r²SCAN+rVV10": 5.8, "CCSD(T) on a cluster": 3.6, "HSE06-D3(BJ)": 5.1, "rev-vdW-DF2": 6.1, "RPBE": null, "ωB97M-V on a cluster": 4.7}, "spread_in_decades": 2.5}]}]}, "notes": ["A separate search over sites and conformers found no product of this equation alone that lies more than 0.05 eV below this path's.", "HSE06-D3(BJ)'s exact exchange is on VASP's coarser grid (PRECFOCK = Fast). "], "states": {"about": "All of these are r²SCAN+rVV10's, unless a key names another method. An atom's number is its place in the cell, and a bonded neighbour is any atom within about 1.3 times the sum of the covalent radii, which at a saddle can be a mere contact. Energies count from the surface before the step, with any arriving gas far away. An imaginary wavenumber is from DFT's curvature along a direction that the optimiser's model gave, so its size is roughly a lower limit. Stiff vibrations are the harmonic ones above 1300 cm⁻¹, of the atoms around the reacting bonds alone. A slab's gap and edges are those of the whole thin slab at its k-points, surface states and underside included, so they aren't the material's own. Where a molecule has no bound empty level, its LUMO is a state of its box. The dipole is the whole cell's, and is positive where its positive end is on top. Bader's charges are from VASP's smooth valence density, in basins that critic2 found, and in tests lay up to 0.23 e from those of our DFT code (about 6% of Si's, and 10% of H's). ", "in_order": [{"state": "the surface before the step", "is": "a minimum", "lengths_Å": {"O98–H102": 0.97}, "stiff_vibrations_per_cm": [3705], "bonded_neighbours_Å": {"O98": "H102 0.97, Si74 1.63", "H102": "O98 0.97"}, "bader_charges_e": {"O98": -1.49, "H102": 0.69}, "gap_eV": {"r²SCAN+rVV10": 6.71, "HSE06-D3(BJ)": 7.75}, "band_edges_from_the_vacuum_eV": {"r²SCAN+rVV10": {"highest_filled": -8.31, "lowest_empty": -1.6}, "HSE06-D3(BJ)": {"highest_filled": -9.19, "lowest_empty": -1.44}}, "dipole_e_Å": -0.1}, {"state": "the arriving gas", "is": "a molecule of GeCl₄", "lengths_Å": {"Ge113–Cl115": 2.11}, "bonded_neighbours_Å": {"Ge113": "Cl117 2.11, Cl115 2.11, Cl116 2.12, Cl114 2.12", "Cl115": "Ge113 2.11"}, "bader_charges_e": {"Ge113": 1.94, "Cl115": -0.48}, "homo_lumo_gap_eV": {"r²SCAN+rVV10": 5.28, "HSE06-D3(BJ)": 6.34}}, {"state": "the adsorbed complex", "is": "a minimum off the path, the lowest that was found with the gas whole, which may lie at another site", "energy_eV": -0.45, "lengths_Å": {"Ge113–Cl115": 2.12, "Cl117–O97": 3.15, "Cl117–Si64": 3.76}, "stiff_vibrations_per_cm": [3694], "bonded_neighbours_Å": {"Si64": "O68 1.61, O69 1.61, O88 1.62, O48 1.62", "O97": "H101 0.97, Si73 1.63", "Ge113": "Cl116 2.11, Cl114 2.12, Cl115 2.12, Cl117 2.12", "Cl115": "Ge113 2.12", "Cl117": "Ge113 2.12"}, "bader_charges_e": {"Si64": 3.26, "O97": -1.52, "Ge113": 1.93, "Cl115": -0.49, "Cl117": -0.48, "sum over the atoms from the gas": 0.01}, "gap_eV": {"r²SCAN+rVV10": 5.06, "HSE06-D3(BJ)": 6.3}, "dipole_e_Å": -0.12}, {"state": "the path's start", "is": "a minimum", "energy_eV": 0.33, "lengths_Å": {"H102–Cl115": 2.21, "Ge113–O98": 2.0, "O98–H102": 0.98, "Ge113–Cl115": 2.39}}, {"state": "the saddle", "is": "a saddle", "energy_eV": 0.35, "lengths_Å": {"H102–Cl115": 1.95, "Ge113–O98": 1.93, "O98–H102": 1.01, "Ge113–Cl115": 2.66}, "angles_deg": {"O98–H102–Cl115": 133, "Ge113–Cl115–H102": 58, "H102–O98–Ge113": 99, "Cl115–Ge113–O98": 71}, "stiff_vibrations_per_cm": [2922], "bonded_neighbours_Å": {"O98": "H102 1.01, Si74 1.71, Ge113 1.93", "H102": "O98 1.01", "Ge113": "O98 1.93, Cl116 2.11, Cl114 2.12, Cl117 2.14, Cl115 2.66", "Cl115": "Ge113 2.66"}, "bader_charges_e": {"O98": -1.45, "H102": 0.69, "Ge113": 2.02, "Cl115": -0.65}, "gap_eV": {"r²SCAN+rVV10": 3.98, "HSE06-D3(BJ)": 5.0}, "dipole_e_Å": -0.31}, {"state": "the path's end", "is": "a minimum", "energy_eV": -0.39, "lengths_Å": {"H102–Cl115": 1.32, "Ge113–O98": 1.75, "O98–H102": 3.45, "Ge113–Cl115": 4.01}, "stiff_vibrations_per_cm": [2426], "bonded_neighbours_Å": {"O98": "Si74 1.63, Ge113 1.75", "H102": "Cl115 1.32", "Ge113": "O98 1.75, Cl116 2.11, Cl117 2.11, Cl114 2.13", "Cl115": "H102 1.32"}, "bader_charges_e": {"O98": -1.43, "H102": 0.41, "Ge113": 2.09, "Cl115": -0.43}, "gap_eV": {"r²SCAN+rVV10": 5.15, "HSE06-D3(BJ)": 6.26}, "dipole_e_Å": -0.16}, {"state": "the surface after the step", "is": "a minimum", "lengths_Å": {"Ge113–O98": 1.74}, "bonded_neighbours_Å": {"O98": "Si74 1.63, Ge113 1.74", "Ge113": "O98 1.74, Cl117 2.11, Cl114 2.12, Cl116 2.12"}, "bader_charges_e": {"O98": -1.43, "Ge113": 2.09}, "gap_eV": {"r²SCAN+rVV10": 5.03, "HSE06-D3(BJ)": 6.36}, "band_edges_from_the_vacuum_eV": {"r²SCAN+rVV10": {"highest_filled": -8.05, "lowest_empty": -3.02}, "HSE06-D3(BJ)": {"highest_filled": -8.98, "lowest_empty": -2.62}}, "dipole_e_Å": 0.03}, {"state": "the leaving gas", "is": "a molecule of HCl", "lengths_Å": {"H102–Cl115": 1.28}, "stiff_vibrations_per_cm": [2969], "bonded_neighbours_Å": {"H102": "Cl115 1.28", "Cl115": "H102 1.28"}, "bader_charges_e": {"H102": 0.28, "Cl115": -0.28}, "homo_lumo_gap_eV": {"r²SCAN+rVV10": 7.8, "HSE06-D3(BJ)": 8.31}}]}, "structures": {"about": "Positions in Å of the reacting groups and the atoms that hold them, with the vacuum along +z. The slab is periodic in its plane, so two bonded atoms may be printed a cell apart. The minima and saddles are r²SCAN+rVV10's.", "the path's start": "Si74 1.20 10.54 12.29; O98 1.43 11.28 13.82; H102 2.10 12.01 13.84; Ge113 1.20 10.80 15.75; Cl114 2.75 9.56 16.54; Cl115 2.65 12.70 15.87; Cl116 -0.22 11.83 16.96; Cl117 -0.13 9.22 15.05", "the saddle": "Si74 1.20 10.51 12.31; O98 1.30 11.17 13.89; H102 1.93 11.93 14.09; Ge113 0.98 10.57 15.69; Cl114 2.59 9.50 16.54; Cl115 2.60 12.68 15.76; Cl116 -0.36 11.77 16.80; Cl117 -0.31 8.98 15.04", "the path's end": "Si74 1.21 10.51 12.35; O98 1.23 11.15 13.85; H102 3.98 12.66 15.29; Ge113 0.86 10.43 15.39; Cl114 2.66 9.63 16.19; Cl115 3.32 13.51 16.06; Cl116 0.05 11.93 16.63; Cl117 -0.55 8.86 15.17"}, "notes_on_the_results": {"doubts": ["The path's start lies 0.78 eV above the adsorbed complex. No path up to it was converged, so a higher saddle may lie there. Or a much easier way may start from that complex."]}, "run_times": ["search for the step's paths with the learned potential PET-MAD and D3(BJ) (117 atoms): 3,172 s on 16 vCPUs (AMD EPYC).", "first guesses at the step's saddles with the learned potential PET-MAD and D3(BJ) (117 atoms): 442 s on 16 vCPUs (AMD EPYC).", "searches for saddles and their ends with a learned potential, and not DFT, 3 runs (117 atoms): 15 to 156 s each on one shared H100.", "relaxations with a learned potential, and not DFT, 2 runs (115 to 117 atoms): 28 to 43 s each on one shared H100.", "checks of the proposed structures with the learned potential PET-MAD and D3(BJ), 2 runs (117 atoms): 40 to 346 s each on 8 vCPUs (AMD EPYC).", "search for the lowest product with the learned potential PET-MAD and D3(BJ) (117 atoms): 513 s on 16 vCPUs (AMD EPYC).", "single points of a molecule or a capped cluster in HSE06-D3(BJ), ωB97M-V, r²SCAN+rVV10, in a triple-zeta basis, in PySCF, 7 runs (2 to 11 atoms): 9 to 128 s each on 8 vCPUs (AMD EPYC).", "CCSD(T) of a molecule or a capped cluster in a triple-zeta basis, with MP2 in a quadruple-zeta one, in PySCF, 3 runs (2 to 6 atoms): 9 to 111 s each on 8 vCPUs (AMD EPYC).", "CCSD(T) of a molecule or a capped cluster in a triple-zeta basis, with MP2 in a quadruple-zeta one, in PySCF, 4 runs (9 to 11 atoms): 133 to 495 s each on 16 vCPUs (AMD EPYC, Intel Xeon)."]}